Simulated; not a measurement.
{"formula": "MgCr2O4", "space_group": "Cmcm", "property": "relaxed structure and ground state", "method": {"name": "PBE+U (U = 2.8 eV on Cr)", "program": "dft", "in_general": "The crystal is relaxed with density functional theory in a plane-wave PAW code, using PBE+U, with spin. That is PBE, a GGA functional, with Dudarev's U of 2.4 eV on V, 2.8 eV on Cr, 3.9 eV on Mn, 3.5 eV on Fe, 3.32 eV on Co, 6.2 eV on Ni, 4.38 eV on Mo and 6.2 eV on W. DFT starts from a learned potential's guess (PET-MAD or PET-OMat) where that lies near the starting structure, and from the starting structure too where the guess goes far. A few collinear magnetic orders are tried wherever a moment survives, and the relaxation keeps the starting symmetry unless such an order, or an order of the orbitals, lowers it. All this is at 0 K, for perfectly ordered crystals, without zero-point energy, spin–orbit coupling or long-range dispersion forces. Each U acts on the metal's d orbitals, made orthogonal to its neighbours' orbitals. The values are those that Wang et al. use (2021, Sci. Rep. 11, 15496), but we refitted V's, Cr's and Fe's to measured enthalpies, since theirs act on other orbitals and are too strong on these. With a U the d electrons can settle in several states. So where a magnetic ion's electrons have a choice of orbitals, or a magnet has little or no gap, the DFT code searches for the lowest state within the cell. Where its orbitals have less symmetry than the crystal, the atoms are free to follow.", "caveats": ["The reference energies of O₂, F₂, Cl₂ and each metal with a U, and most values of U, were fitted to measured formation enthalpies, which may have included this crystal's."]}, "structure": {"cell": {"a": 2.875, "b": 9.639, "c": 9.783}, "sites": [["Mg", "4c", 0, 0.1108, 0.25], ["Cr", "8f", 0, 0.3668, 0.0718], ["O", "4a", 0, 0, 0], ["O", "4c", 0, 0.4622, 0.25], ["O", "8f", 0, 0.2714, 0.6139]], "relaxed_in": "PBE+U (U = 2.8 eV on Cr)", "starting_structure": "a calculated one from the Materials Project", "before_relaxation": {"space_group": "Cmcm", "cell": {"a": 2.926, "b": 9.672, "c": 9.829}, "sites": [["Mg", "4c", 0, 0.1092, 0.25], ["Cr", "8f", 0, 0.3668, 0.0717], ["O", "4a", 0, 0, 0], ["O", "4c", 0, 0.4633, 0.25], ["O", "8f", 0, 0.2703, 0.6136]]}}, "values": {"volume_Å3_per_atom": 9.68, "density_g_per_cm3": 4.71, "formation_energy_eV_per_atom": -2.467, "band_gap_eV": 2.54, "least_direct_gap_eV": 2.58, "magnetic_order": "antiferromagnetic", "net_spin_moment_μB_per_formula_unit": 0.0, "largest_atomic_spin_moment_μB": 2.41}, "notes_on_the_results": {"notes": ["Relaxed MgCr₂O₄: space group Cmcm, 14 atoms in the primitive cell, 9.68 Å³ per atom, 4.71 g/cm³", "Neighbours: Mg has 8 O (2 at 2.03, 4 at 2.26 and 2 at 2.67 Å). Cr has 6 O at 1.97 to 2.05 Å [CrO₆ octahedron, angles 83 to 97°]. O1 has 4 Cr at 2.05 Å and 2 Mg at 2.67 Å. O2 has 2 Cr at 1.97 Å and 2 Mg at 2.03 Å. O3 has 3 Cr (2 at 2.00 and 1 at 2.04 Å) and 2 Mg at 2.26 Å. The shortest Mg–Mg distance is 2.87 Å, Cr–Cr 2.87 Å and Mg–Cr 3.02 Å.", "Formation energy: −2.467 eV per atom, from hcp Mg (space group P6_3/mmc), Cr's fitted energy and O₂'s fitted energy.", "Magnetism: antiferromagnetic, with no net moment. Spins are opposed in all of the Cr–Cr pairs at 2.87 Å and in none at 2.93 Å. The pairs that O bridges at over 140° are Cr–O–Cr at 4.10 Å (180°), all opposed. The moments within atomic spheres, whose radii are about 0.4 of each atom's shortest bond and so grow with it, are Cr ±2.41 μB.", "This is the lowest state found from 14 collinear starts. On the structure relaxed from parallel spins, rougher runs with fewer k-points give the states these energies in meV per Cr, by the share of Cr–Cr pairs that are opposed: this order (2/3 at 2.92 Å, half at 3.02 Å, none at 3.48 Å and all at 4.13 Å), −42; all at 2.92 Å, half at 3.02 Å, none at 3.48 Å and none at 4.13 Å, −41; 2/3 at 2.92 Å, half at 3.02 Å, all at 3.48 Å and all at 4.13 Å, −36; all at 2.92 Å, half at 3.02 Å, all at 3.48 Å and none at 4.13 Å, −35; parallel, 0. With each relaxed and with the full k-points, this state lies 49 meV per Cr below parallel spins. In the rougher runs, another order has nearly this one's energy, and a gap in PBE+U that is about 0.4 eV narrower. The list leaves out further states, from −28 up.", "Occupations of the d shells' natural orbitals, out of 1 for each spin, with U = 2.8 eV on Cr: Cr, majority 0.99 × 2, 0.98, 0.35, 0.31 and minority 0.25, 0.22, 0.10, 0.09 × 2.", "Band gap (PBE+U): 2.54 eV, indirect. The least direct gap is 2.58 eV. That is in the zone of the magnetic cell, which is twice as large as the crystal's primitive cell and folds its bands."]}, "run_times": {"this_calculation": ["PBE+U single point, 16 runs (spin-polarised): from 6 s (14 atoms, 48 k-points, light settings) to 30 s (14 atoms, 324 k-points) on 4 vCPUs, summing to 2.7 min.", "PBE+U single point (28 atoms, 140 k-points, spin-polarised): 10 s on 16 vCPUs (AMD EPYC).", "PBE+U relaxation (14 atoms, 80 k-points, spin-polarised, 6 steps): 12 s on 4 vCPUs (AMD EPYC).", "PBE+U relaxation, 2 runs (28 atoms, 40 k-points, spin-polarised, 6 steps): 10 to 17 s each on 16 vCPUs.", "PBE+U single point (14 atoms, 48 k-points, light settings): 4 s on 4 vCPUs (AMD EPYC).", "PBE+U single point with band energies, 3 runs (28 atoms, 140 k-points, spin-polarised): from 12 s (bands at 27 k-points) to 21 s (bands at 94 k-points) on 16 vCPUs (AMD EPYC), summing to 46 s.", "Together these used 34 vCPU-minutes."]}}